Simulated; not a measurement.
{"material": "amorphous Zn₀.₆Sc₀.₄O₁.₂ on GaN", "family": "amorphous insulators on GaN and silicon carbide", "design": {"channel": "GaN", "host": "Zn", "guest": "Sc", "share": 0.4, "nitrogen": 0}, "what": "one periodic stack of amorphous Zn₀.₆Sc₀.₄O₁.₂ and GaN(0001), with two interfaces", "formula": "Ga120Sc24Zn36H18N120O81", "method": "Quenched from the melt with the learned potential PET-MAD, and partly relaxed in r²SCAN with the channel's inner planes held. The barriers use this stack's line-up, HSE06 edges for the channel, and dielectric-dependent PBE0 edges for the vibrating glass. The channel is two mirrored halves, whose backs are capped with hydrogen and face each other across a gap.", "check_against_measurements": {"summary": "Barriers for holes were compared with 18 photoemission values from three groups, mostly of simple oxides on GaN. A change of insulator within one group's values was 0.63 eV off, against 1.03 eV for predicting no change, but among the metal oxides alone it was hardly better than predicting no change. Barriers for electrons failed the same check (1.6 eV off, no better than no change), and oxynitrides, the interface's own dipole and the other properties are unchecked.", "properties": {"barrier for holes": {"bar": "missed, with an error in a change of 0.63 eV, where 0.5 was allowed and predicting no change gives 1.03", "least_change_taken_as_resolved": "0.65 eV"}}, "failed": {"barrier for electrons": "an error in a change of 1.63 eV, against a bar of 0.50 and 1.60 for predicting no change"}}, "known_limit": "Against 12 measured cases on GaN and SiC, ten of this method's conduction edges were within about 0.8 eV, as often high as low. MgO's was about 3 eV too low, and that of an oxide of Al and Ti 1.5 eV too high. So a change in the barrier for electrons between insulators was no better than predicting none.", "caveats": ["By our own rule, a cell is partly crystallised if its cations' strongest Bragg peak is over half a perfect crystal's. Glassy ones have 0.15 to 0.4 of it, and some lie between.", "The hybrid's gaps of these glasses can miss those of real films by about 2 eV either way. Silica's is 9.9 eV against a measured 8.9 (Afanas'ev and Stesmans, 2000), and MgO's barriers on GaN are 2.3 eV for holes and 0.1 for electrons, against a measured 1.2 and 2.8 (Supardan and colleagues, 2019)."], "against_photoemission": "This very pair wasn't compared. In the check's ZnO on GaN, the barrier for holes is 0.71 eV below one group's measured value. This design may miss by another amount.", "quench_ps": 13.8, "partly_crystallised": false, "strongest_bragg_peak_of_the_cations": 0.168, "barriers_ev": {"electrons": 0.322, "holes": 0.902}, "r2scan_gap_at_one_k_point_ev": 2.414, "largest_force_left_ev_angstrom": 0.282, "structure_from_learned_potential": {"lattice_angstrom": [[9.567, 5.524, 0.0], [-9.567, 5.524, 0.0], [0.0, 0.0, 46.968]], "sites_fractional": [["Ga", 0.9957, 0.4965, 0.5961], ["Ga", 0.1615, 0.8323, 0.5975], ["Ga", 0.0012, 0.0015, 0.5982], ["Ga", 0.1653, 0.3338, 0.5978], ["Ga", 0.3285, 0.6644, 0.598], ["Ga", 0.3333, 0.1687, 0.5976], ["Ga", 0.5003, 0.5007, 0.5981], ["Ga", 0.6668, 0.834, 0.5951], ["Ga", 0.4957, 0.9966, 0.5981], ["Ga", 0.6646, 0.3274, 0.5971], ["Ga", 0.8275, 0.6639, 0.5955], ["Ga", 0.8324, 0.1693, 0.5972], ["N", 0.1635, 0.6666, 0.5839], ["N", 0.3297, 0.9988, 0.5844], ["N", 0.1661, 0.1678, 0.5839], ["N", 0.3341, 0.501, 0.5842], ["N", 0.4968, 0.831, 0.5841], ["N", 0.5007, 0.3345, 0.584], ["N", 0.6626, 0.6659, 0.5829], ["N", 0.8344, 0.0014, 0.5839], ["N", 0.6618, 0.1609, 0.5835], ["N", 0.8294, 0.4963, 0.5832], ["N", 0.9964, 0.8326, 0.5838], ["N", 0.9999, 0.3331, 0.5831], ["Ga", 0.1665, 0.6669, 0.5422], ["Ga", 0.333, 1.0, 0.5425], ["Ga", 0.1666, 0.167, 0.5424], ["Ga", 0.3337, 0.5003, 0.5425], ["Ga", 0.4991, 0.833, 0.5423], ["Ga", 0.5002, 0.3337, 0.5424], ["Ga", 0.6656, 0.666, 0.5416], ["Ga", 0.8343, 0.0007, 0.5422], ["Ga", 0.666, 0.1657, 0.5421], ["Ga", 0.8327, 0.4991, 0.5418], ["Ga", 0.9999, 0.8338, 0.5421], ["Ga", 0.0003, 0.3331, 0.5419], ["N", 0.0, 0.5, 0.5284], ["N", 0.1667, 0.8333, 0.5284], ["N", 0.0, 0.0, 0.5284], ["N", 0.1667, 0.3333, 0.5284], ["N", 0.3333, 0.6667, 0.5284], ["N", 0.3333, 0.1667, 0.5284], ["N", 0.5, 0.5, 0.5284], ["N", 0.6667, 0.8333, 0.5284], ["N", 0.5, 0.0, 0.5284], ["N", 0.6667, 0.3333, 0.5284], ["N", 0.8333, 0.6667, 0.5284], ["N", 0.8333, 0.1667, 0.5284], ["Ga", 0.0, 0.5, 0.4868], ["Ga", 0.1667, 0.8333, 0.4868], ["Ga", 0.0, 0.0, 0.4868], ["Ga", 0.1667, 0.3333, 0.4868], ["Ga", 0.3333, 0.6667, 0.4868], ["Ga", 0.3333, 0.1667, 0.4868], ["Ga", 0.5, 0.5, 0.4868], ["Ga", 0.6667, 0.8333, 0.4868], ["Ga", 0.5, 0.0, 0.4868], ["Ga", 0.6667, 0.3333, 0.4868], ["Ga", 0.8333, 0.6667, 0.4868], ["Ga", 0.8333, 0.1667, 0.4868], ["N", 0.1667, 0.6667, 0.4732], ["N", 0.3333, 1.0, 0.4732], ["N", 0.1667, 0.1667, 0.4732], ["N", 0.3333, 0.5, 0.4732], ["N", 0.5, 0.8333, 0.4732], ["N", 0.5, 0.3333, 0.4732], ["N", 0.6667, 0.6667, 0.4732], ["N", 0.8333, 1.0, 0.4732], ["N", 0.6667, 0.1667, 0.4732], ["N", 0.8333, 0.5, 0.4732], ["N", 0.0, 0.8333, 0.4732], ["N", 1.0, 0.3333, 0.4732], ["Ga", 0.1667, 0.6667, 0.4315], ["Ga", 0.3333, 1.0, 0.4315], ["Ga", 0.1667, 0.1667, 0.4315], ["Ga", 0.3333, 0.5, 0.4315], ["Ga", 0.5, 0.8333, 0.4315], ["Ga", 0.5, 0.3333, 0.4315], ["Ga", 0.6667, 0.6667, 0.4315], ["Ga", 0.8333, 1.0, 0.4315], ["Ga", 0.6667, 0.1667, 0.4315], ["Ga", 0.8333, 0.5, 0.4315], ["Ga", 0.0, 0.8333, 0.4315], ["Ga", 1.0, 0.3333, 0.4315], ["N", 0.0, 0.5, 0.4179], ["N", 0.1667, 0.8333, 0.4179], ["N", 0.0, 0.0, 0.4179], ["N", 0.1667, 0.3333, 0.4179], ["N", 0.3333, 0.6667, 0.4179], ["N", 0.3333, 0.1667, 0.4179], ["N", 0.5, 0.5, 0.4179], ["N", 0.6667, 0.8333, 0.4179], ["N", 0.5, 0.0, 0.4179], ["N", 0.6667, 0.3333, 0.4179], ["N", 0.8333, 0.6667, 0.4179], ["N", 0.8333, 0.1667, 0.4179], ["Ga", 0.0, 0.5, 0.3762], ["Ga", 0.1667, 0.8333, 0.3762], ["Ga", 0.0, 0.0, 0.3762], ["Ga", 0.1667, 0.3333, 0.3762], ["Ga", 0.3333, 0.6667, 0.3762], ["Ga", 0.3333, 0.1667, 0.3762], ["Ga", 0.5, 0.5, 0.3762], ["Ga", 0.6667, 0.8333, 0.3762], ["Ga", 0.5, 0.0, 0.3762], ["Ga", 0.6667, 0.3333, 0.3762], ["Ga", 0.8333, 0.6667, 0.3762], ["Ga", 0.8333, 0.1667, 0.3762], ["N", 0.1667, 0.6667, 0.3626], ["N", 0.3333, 1.0, 0.3626], ["N", 0.1667, 0.1667, 0.3626], ["N", 0.3333, 0.5, 0.3626], ["N", 0.5, 0.8333, 0.3626], ["N", 0.5, 0.3333, 0.3626], ["N", 0.6667, 0.6667, 0.3626], ["N", 0.8333, 1.0, 0.3626], ["N", 0.6667, 0.1667, 0.3626], ["N", 0.8333, 0.5, 0.3626], ["N", 0.0, 0.8333, 0.3626], ["N", 1.0, 0.3333, 0.3626], ["H", 0.3333, 1.0, 0.3408], ["H", 0.1667, 0.1667, 0.3408], ["H", 0.3333, 0.5, 0.3408], ["H", 0.5, 0.8333, 0.3408], ["H", 0.6667, 0.6667, 0.3408], ["H", 0.6667, 0.1667, 0.3408], ["H", 0.8333, 0.5, 0.3408], ["H", 0.0, 0.8333, 0.3408], ["H", 1.0, 0.3333, 0.3408], ["Ga", 0.0014, 0.5041, 0.9965], ["Ga", 0.171, 0.8362, 0.0004], ["Ga", 0.0018, 0.0003, 0.0007], ["Ga", 0.1697, 0.3357, 0.006], ["Ga", 0.3341, 0.6681, 0.9965], ["Ga", 0.3392, 0.1692, 0.9983], ["Ga", 0.5069, 0.5055, 0.0003], ["Ga", 0.667, 0.8365, 0.0028], ["Ga", 0.5006, 0.0012, 0.0021], ["Ga", 0.6733, 0.3341, 0.0004], ["Ga", 0.8369, 0.6707, 0.0005], ["Ga", 0.832, 0.1616, 0.9981], ["N", 0.1675, 0.6655, 0.0125], ["N", 0.3341, 0.0037, 0.0142], ["N", 0.1721, 0.1696, 0.0133], ["N", 0.337, 0.5032, 0.0128], ["N", 0.4952, 0.8302, 0.0143], ["N", 0.5045, 0.336, 0.0131], ["N", 0.67, 0.6698, 0.0149], ["N", 0.8376, 0.0034, 0.0144], ["N", 0.6718, 0.1675, 0.0141], ["N", 0.8385, 0.5036, 0.0132], ["N", 0.0045, 0.836, 0.0142], ["N", 0.9998, 0.3342, 0.0115], ["Ga", 0.1668, 0.6661, 0.0543], ["Ga", 0.3331, 0.0004, 0.0554], ["Ga", 0.1679, 0.1656, 0.0557], ["Ga", 0.3357, 0.5028, 0.0554], ["Ga", 0.4984, 0.8322, 0.0554], ["Ga", 0.5006, 0.3333, 0.0548], ["Ga", 0.6676, 0.667, 0.0558], ["Ga", 0.8341, 0.001, 0.0556], ["Ga", 0.6676, 0.1669, 0.0554], ["Ga", 0.8345, 0.5008, 0.0548], ["Ga", 0.0006, 0.8332, 0.0554], ["Ga", 0.9979, 0.3336, 0.0549], ["N", 0.0, 0.5, 0.0689], ["N", 0.1667, 0.8333, 0.0689], ["N", 0.0, 0.0, 0.0689], ["N", 0.1667, 0.3333, 0.0689], ["N", 0.3333, 0.6667, 0.0689], ["N", 0.3333, 0.1667, 0.0689], ["N", 0.5, 0.5, 0.0689], ["N", 0.6667, 0.8333, 0.0689], ["N", 0.5, 0.0, 0.0689], ["N", 0.6667, 0.3333, 0.0689], ["N", 0.8333, 0.6667, 0.0689], ["N", 0.8333, 0.1667, 0.0689], ["Ga", 0.0, 0.5, 0.1106], ["Ga", 0.1667, 0.8333, 0.1106], ["Ga", 0.0, 0.0, 0.1106], ["Ga", 0.1667, 0.3333, 0.1106], ["Ga", 0.3333, 0.6667, 0.1106], ["Ga", 0.3333, 0.1667, 0.1106], ["Ga", 0.5, 0.5, 0.1106], ["Ga", 0.6667, 0.8333, 0.1106], ["Ga", 0.5, 0.0, 0.1106], ["Ga", 0.6667, 0.3333, 0.1106], ["Ga", 0.8333, 0.6667, 0.1106], ["Ga", 0.8333, 0.1667, 0.1106], ["N", 0.1667, 0.6667, 0.1242], ["N", 0.3333, 1.0, 0.1242], ["N", 0.1667, 0.1667, 0.1242], ["N", 0.3333, 0.5, 0.1242], ["N", 0.5, 0.8333, 0.1242], ["N", 0.5, 0.3333, 0.1242], ["N", 0.6667, 0.6667, 0.1242], ["N", 0.8333, 1.0, 0.1242], ["N", 0.6667, 0.1667, 0.1242], ["N", 0.8333, 0.5, 0.1242], ["N", 0.0, 0.8333, 0.1242], ["N", 1.0, 0.3333, 0.1242], ["Ga", 0.1667, 0.6667, 0.1659], ["Ga", 0.3333, 1.0, 0.1659], ["Ga", 0.1667, 0.1667, 0.1659], ["Ga", 0.3333, 0.5, 0.1659], ["Ga", 0.5, 0.8333, 0.1659], ["Ga", 0.5, 0.3333, 0.1659], ["Ga", 0.6667, 0.6667, 0.1659], ["Ga", 0.8333, 1.0, 0.1659], ["Ga", 0.6667, 0.1667, 0.1659], ["Ga", 0.8333, 0.5, 0.1659], ["Ga", 0.0, 0.8333, 0.1659], ["Ga", 1.0, 0.3333, 0.1659], ["N", 0.0, 0.5, 0.1795], ["N", 0.1667, 0.8333, 0.1795], ["N", 0.0, 0.0, 0.1795], ["N", 0.1667, 0.3333, 0.1795], ["N", 0.3333, 0.6667, 0.1795], ["N", 0.3333, 0.1667, 0.1795], ["N", 0.5, 0.5, 0.1795], ["N", 0.6667, 0.8333, 0.1795], ["N", 0.5, 0.0, 0.1795], ["N", 0.6667, 0.3333, 0.1795], ["N", 0.8333, 0.6667, 0.1795], ["N", 0.8333, 0.1667, 0.1795], ["Ga", 0.0, 0.5, 0.2212], ["Ga", 0.1667, 0.8333, 0.2212], ["Ga", 0.0, 0.0, 0.2212], ["Ga", 0.1667, 0.3333, 0.2212], ["Ga", 0.3333, 0.6667, 0.2212], ["Ga", 0.3333, 0.1667, 0.2212], ["Ga", 0.5, 0.5, 0.2212], ["Ga", 0.6667, 0.8333, 0.2212], ["Ga", 0.5, 0.0, 0.2212], ["Ga", 0.6667, 0.3333, 0.2212], ["Ga", 0.8333, 0.6667, 0.2212], ["Ga", 0.8333, 0.1667, 0.2212], ["N", 0.1667, 0.6667, 0.2348], ["N", 0.3333, 1.0, 0.2348], ["N", 0.1667, 0.1667, 0.2348], ["N", 0.3333, 0.5, 0.2348], ["N", 0.5, 0.8333, 0.2348], ["N", 0.5, 0.3333, 0.2348], ["N", 0.6667, 0.6667, 0.2348], ["N", 0.8333, 1.0, 0.2348], ["N", 0.6667, 0.1667, 0.2348], ["N", 0.8333, 0.5, 0.2348], ["N", 0.0, 0.8333, 0.2348], ["N", 1.0, 0.3333, 0.2348], ["H", 0.3333, 1.0, 0.2565], ["H", 0.1667, 0.1667, 0.2565], ["H", 0.3333, 0.5, 0.2565], ["H", 0.5, 0.8333, 0.2565], ["H", 0.6667, 0.6667, 0.2565], ["H", 0.6667, 0.1667, 0.2565], ["H", 0.8333, 0.5, 0.2565], ["H", 0.0, 0.8333, 0.2565], ["H", 1.0, 0.3333, 0.2565], ["O", 0.3046, 0.6406, 0.9579], ["O", 0.9155, 0.6134, 0.8556], ["Sc", 0.7109, 0.5236, 0.7123], ["O", 0.9959, 0.4996, 0.9566], ["Zn", 0.0894, 0.5903, 0.8578], ["O", 0.5477, 0.7045, 0.7789], ["O", 0.2462, 0.2704, 0.6907], ["O", 0.303, 0.0496, 0.743], ["Sc", 0.7711, 0.8632, 0.8816], ["O", 0.013, 0.3513, 0.6908], ["O", 0.4726, 0.9703, 0.6377], ["Zn", 0.42, 0.6845, 0.9228], ["Zn", 0.1299, 0.9831, 0.8096], ["Zn", 0.3363, 0.3421, 0.6529], ["O", 0.2955, 0.1587, 0.8079], ["Sc", 0.3729, 0.2004, 0.7093], ["Zn", 0.2611, 0.3884, 0.7248], ["O", 0.3915, 0.5401, 0.897], ["Sc", 0.6818, 0.7008, 0.9428], ["O", 0.9571, 0.2721, 0.909], ["O", 0.2114, 0.8271, 0.8587], ["O", 0.5771, 0.0244, 0.7421], ["O", 0.1638, 0.2931, 0.8619], ["Zn", 0.2513, 0.1692, 0.769], ["O", 0.8377, 0.43, 0.7331], ["O", 0.6734, 0.837, 0.6358], ["Sc", 0.9858, 0.1207, 0.9316], ["Zn", 0.5134, 0.1459, 0.6596], ["Zn", 0.479, 0.4631, 0.7723], ["O", 0.8027, 0.7321, 0.8021], ["Sc", 0.158, 0.6697, 0.9341], ["O", 0.4524, 0.8355, 0.6902], ["Zn", 0.7188, 0.2223, 0.7346], ["Zn", 0.9707, 0.6523, 0.6508], ["O", 0.3365, 0.1771, 0.6368], ["O", 0.1793, 0.2738, 0.9282], ["O", 0.7799, 0.3953, 0.8964], ["Zn", 0.9405, 0.7452, 0.8271], ["O", 0.692, 0.3392, 0.9613], ["Sc", 0.1376, 0.4896, 0.6588], ["Zn", 0.2017, 0.4028, 0.8284], ["O", 0.8511, 0.5424, 0.682], ["O", 0.8141, 0.0254, 0.6903], ["O", 0.318, 0.6726, 0.6378], ["O", 0.0266, 0.2275, 0.8081], ["O", 0.3672, 0.1774, 0.9592], ["O", 0.3361, 0.7825, 0.777], ["O", 0.004, 0.0066, 0.6378], ["Zn", 0.4135, 0.9938, 0.7654], ["Sc", 0.7491, 0.7349, 0.7637], ["O", 0.8088, 0.0478, 0.8605], ["O", 0.0166, 0.011, 0.9621], ["O", 0.6612, 0.8466, 0.9644], ["O", 0.7299, 0.6569, 0.9034], ["O", 0.9291, 0.3725, 0.8452], ["Zn", 0.9996, 0.5992, 0.7104], ["O", 0.3649, 0.4493, 0.8035], ["Zn", 0.5435, 0.3643, 0.9481], ["O", 0.1134, 0.7979, 0.8031], ["O", 0.6661, 0.186, 0.691], ["O", 0.838, 0.173, 0.6359], ["O", 0.5127, 0.5024, 0.6386], ["Sc", 0.179, 0.4015, 0.8972], ["Zn", 0.1659, 0.0191, 0.6565], ["O", 0.4659, 0.0152, 0.805], ["O", 0.6481, 0.5218, 0.7545], ["O", 0.8406, 0.6989, 0.9618], ["O", 0.6495, 0.1994, 0.8532], ["Zn", 0.3025, 0.7129, 0.7179], ["Zn", 0.9981, 0.3724, 0.7375], ["O", 0.648, 0.7115, 0.8546], ["Zn", 0.8224, 0.2934, 0.6641], ["O", 0.8138, 0.4391, 0.8019], ["Zn", 0.6763, 0.6849, 0.6558], ["Zn", 0.3724, 0.8409, 0.8794], ["Zn", 0.306, 0.2151, 0.9207], ["Zn", 0.6264, 0.9985, 0.7015], ["O", 0.9894, 0.4921, 0.6357], ["O", 0.8499, 0.2306, 0.7666], ["Sc", 0.7657, 0.4198, 0.8423], ["Zn", 0.6558, 0.7718, 0.817], ["O", 0.3691, 0.319, 0.7444], ["Zn", 0.3478, 0.9933, 0.9412], ["O", 0.7287, 0.9727, 0.8014], ["O", 0.1395, 0.8276, 0.6379], ["O", 0.5652, 0.3971, 0.8516], ["O", 0.0632, 0.2303, 0.7382], ["Sc", 0.2958, 0.845, 0.6648], ["O", 0.3189, 0.0647, 0.9008], ["O", 0.0566, 0.0064, 0.7717], ["O", 0.0273, 0.9488, 0.8462], ["O", 0.6624, 0.3017, 0.6365], ["O", 0.9658, 0.9696, 0.9037], ["O", 0.8272, 0.1501, 0.9579], ["O", 0.4747, 0.8568, 0.8464], ["Sc", 0.6196, 0.0283, 0.8287], ["O", 0.3753, 0.8382, 0.9184], ["O", 0.1454, 0.5682, 0.8967], ["O", 0.5015, 0.3543, 0.9078], ["Sc", 0.8322, 0.3274, 0.9354], ["Zn", 0.4144, 0.317, 0.8267], ["O", 0.2082, 0.5858, 0.8236], ["Sc", 0.9542, 0.3666, 0.8001], ["O", 0.899, 0.7109, 0.7421], ["Sc", 0.3072, 0.8241, 0.8202], ["O", 0.5314, 0.5243, 0.9612], ["O", 0.6594, 0.1385, 0.9103], ["Sc", 0.626, 0.981, 0.9382], ["O", 0.1644, 0.6549, 0.6836], ["Sc", 0.0269, 0.1671, 0.6982], ["Sc", 0.555, 0.5368, 0.8802], ["O", 0.0905, 0.5002, 0.7706], ["Sc", 0.3217, 0.5982, 0.7803], ["O", 0.791, 0.9206, 0.7467], ["Sc", 0.5601, 0.2278, 0.8896], ["O", 0.1525, 0.7524, 0.7324], ["Zn", 0.8199, 0.523, 0.7673], ["O", 0.8043, 0.6436, 0.6344], ["O", 0.3198, 0.5693, 0.7371], ["O", 0.6989, 0.6877, 0.6959], ["Zn", 0.8406, 0.0139, 0.6496], ["O", 0.1763, 0.8399, 0.9608], ["Zn", 0.0101, 0.8487, 0.9442], ["Zn", 0.0042, 0.12, 0.8448], ["O", 0.1838, 0.3613, 0.6367], ["Zn", 0.6129, 0.903, 0.7659], ["Zn", 0.1233, 0.6917, 0.7717], ["Zn", 0.5051, 0.8081, 0.6519], ["Sc", 0.1259, 0.9219, 0.8825], ["O", 0.5469, 0.3638, 0.6921], ["Zn", 0.6564, 0.4494, 0.6552], ["Sc", 0.8274, 0.226, 0.8762], ["O", 0.0401, 0.9792, 0.7034], ["O", 0.5005, 0.0037, 0.9636], ["Zn", 0.8301, 0.8722, 0.7078], ["O", 0.632, 0.8312, 0.912], ["Zn", 0.8696, 0.6004, 0.8974], ["Sc", 0.9217, 0.0919, 0.7736], ["O", 0.3236, 0.0303, 0.6818], ["O", 0.0456, 0.7586, 0.9111], ["Sc", 0.089, 0.9023, 0.7374]]}, "structure_after_r2scan": {"lattice_angstrom": [[9.567, 5.524, 0.0], [-9.567, 5.524, 0.0], [0.0, 0.0, 46.968]], "sites_fractional": [["Ga", 0.9956, 0.4968, 0.5961], ["Ga", 0.1618, 0.8323, 0.5982], ["Ga", 0.0009, 0.0004, 0.5982], ["Ga", 0.1647, 0.3332, 0.5979], ["Ga", 0.328, 0.6639, 0.5978], ["Ga", 0.3312, 0.1679, 0.5983], ["Ga", 0.4999, 0.4996, 0.5983], ["Ga", 0.6663, 0.8335, 0.595], ["Ga", 0.4951, 0.9967, 0.5984], ["Ga", 0.6638, 0.3265, 0.5979], ["Ga", 0.8269, 0.6628, 0.5956], ["Ga", 0.8318, 0.168, 0.5972], ["N", 0.1633, 0.667, 0.5839], ["N", 0.3293, 0.9989, 0.5847], ["N", 0.1653, 0.1673, 0.5839], ["N", 0.3338, 0.5004, 0.5842], ["N", 0.4965, 0.8313, 0.5841], ["N", 0.4998, 0.333, 0.5844], ["N", 0.6621, 0.6652, 0.5829], ["N", 0.8341, 0.0006, 0.5837], ["N", 0.6615, 0.1609, 0.5837], ["N", 0.8282, 0.495, 0.5834], ["N", 0.9964, 0.8314, 0.5839], ["N", 0.9994, 0.3329, 0.5832], ["Ga", 0.1664, 0.6672, 0.5423], ["Ga", 0.3328, 0.0001, 0.5428], ["Ga", 0.1666, 0.167, 0.5425], ["Ga", 0.3337, 0.5001, 0.5426], ["Ga", 0.4991, 0.8333, 0.5423], ["Ga", 0.5001, 0.3333, 0.5427], ["Ga", 0.6655, 0.6659, 0.5417], ["Ga", 0.8343, 0.0008, 0.5422], ["Ga", 0.6658, 0.1658, 0.5423], ["Ga", 0.8324, 0.4988, 0.542], ["Ga", 0.0, 0.8336, 0.5423], ["Ga", 0.0004, 0.3332, 0.542], ["N", 0.0, 0.5, 0.5284], ["N", 0.1667, 0.8333, 0.5284], ["N", 0.0, 0.0, 0.5284], ["N", 0.1667, 0.3333, 0.5284], ["N", 0.3333, 0.6667, 0.5284], ["N", 0.3333, 0.1667, 0.5284], ["N", 0.5, 0.5, 0.5284], ["N", 0.6667, 0.8333, 0.5284], ["N", 0.5, 0.0, 0.5284], ["N", 0.6667, 0.3333, 0.5284], ["N", 0.8333, 0.6667, 0.5284], ["N", 0.8333, 0.1667, 0.5284], ["Ga", 0.0, 0.5, 0.4868], ["Ga", 0.1667, 0.8333, 0.4868], ["Ga", 0.0, 0.0, 0.4868], ["Ga", 0.1667, 0.3333, 0.4868], ["Ga", 0.3333, 0.6667, 0.4868], ["Ga", 0.3333, 0.1667, 0.4868], ["Ga", 0.5, 0.5, 0.4868], ["Ga", 0.6667, 0.8333, 0.4868], ["Ga", 0.5, 0.0, 0.4868], ["Ga", 0.6667, 0.3333, 0.4868], ["Ga", 0.8333, 0.6667, 0.4868], ["Ga", 0.8333, 0.1667, 0.4868], ["N", 0.1667, 0.6667, 0.4732], ["N", 0.3333, 1.0, 0.4732], ["N", 0.1667, 0.1667, 0.4732], ["N", 0.3333, 0.5, 0.4732], ["N", 0.5, 0.8333, 0.4732], ["N", 0.5, 0.3333, 0.4732], ["N", 0.6667, 0.6667, 0.4732], ["N", 0.8333, 1.0, 0.4732], ["N", 0.6667, 0.1667, 0.4732], ["N", 0.8333, 0.5, 0.4732], ["N", 0.0, 0.8333, 0.4732], ["N", 1.0, 0.3333, 0.4732], ["Ga", 0.1667, 0.6667, 0.4315], ["Ga", 0.3333, 1.0, 0.4315], ["Ga", 0.1667, 0.1667, 0.4315], ["Ga", 0.3333, 0.5, 0.4315], ["Ga", 0.5, 0.8333, 0.4315], ["Ga", 0.5, 0.3333, 0.4315], ["Ga", 0.6667, 0.6667, 0.4315], ["Ga", 0.8333, 1.0, 0.4315], ["Ga", 0.6667, 0.1667, 0.4315], ["Ga", 0.8333, 0.5, 0.4315], ["Ga", 0.0, 0.8333, 0.4315], ["Ga", 1.0, 0.3333, 0.4315], ["N", 0.0, 0.5, 0.4179], ["N", 0.1667, 0.8333, 0.4179], ["N", 0.0, 0.0, 0.4179], ["N", 0.1667, 0.3333, 0.4179], ["N", 0.3333, 0.6667, 0.4179], ["N", 0.3333, 0.1667, 0.4179], ["N", 0.5, 0.5, 0.4179], ["N", 0.6667, 0.8333, 0.4179], ["N", 0.5, 0.0, 0.4179], ["N", 0.6667, 0.3333, 0.4179], ["N", 0.8333, 0.6667, 0.4179], ["N", 0.8333, 0.1667, 0.4179], ["Ga", 0.0, 0.5, 0.3762], ["Ga", 0.1667, 0.8333, 0.3762], ["Ga", 0.0, 0.0, 0.3762], ["Ga", 0.1667, 0.3333, 0.3762], ["Ga", 0.3333, 0.6667, 0.3762], ["Ga", 0.3333, 0.1667, 0.3762], ["Ga", 0.5, 0.5, 0.3762], ["Ga", 0.6667, 0.8333, 0.3762], ["Ga", 0.5, 0.0, 0.3762], ["Ga", 0.6667, 0.3333, 0.3762], ["Ga", 0.8333, 0.6667, 0.3762], ["Ga", 0.8333, 0.1667, 0.3762], ["N", 0.1667, 0.6667, 0.3626], ["N", 0.3333, 1.0, 0.3626], ["N", 0.1667, 0.1667, 0.3626], ["N", 0.3333, 0.5, 0.3626], ["N", 0.5, 0.8333, 0.3626], ["N", 0.5, 0.3333, 0.3626], ["N", 0.6667, 0.6667, 0.3626], ["N", 0.8333, 1.0, 0.3626], ["N", 0.6667, 0.1667, 0.3626], ["N", 0.8333, 0.5, 0.3626], ["N", 0.0, 0.8333, 0.3626], ["N", 1.0, 0.3333, 0.3626], ["H", 0.3333, 1.0, 0.3408], ["H", 0.1667, 0.1667, 0.3408], ["H", 0.3333, 0.5, 0.3408], ["H", 0.5, 0.8333, 0.3408], ["H", 0.6667, 0.6667, 0.3408], ["H", 0.6667, 0.1667, 0.3408], ["H", 0.8333, 0.5, 0.3408], ["H", 0.0, 0.8333, 0.3408], ["H", 1.0, 0.3333, 0.3408], ["Ga", 0.0022, 0.5051, 0.9965], ["Ga", 0.1706, 0.837, 0.9999], ["Ga", 0.0029, 0.0014, 0.0013], ["Ga", 0.1698, 0.3369, 0.0055], ["Ga", 0.3349, 0.6696, 0.9959], ["Ga", 0.3392, 0.1716, 0.9989], ["Ga", 0.5074, 0.5074, 0.0001], ["Ga", 0.6681, 0.8392, 0.0016], ["Ga", 0.5004, 0.0022, 0.0017], ["Ga", 0.6742, 0.3355, 0.0003], ["Ga", 0.8371, 0.6727, 0.0], ["Ga", 0.8348, 0.1646, 0.9988], ["N", 0.1688, 0.6672, 0.0121], ["N", 0.3339, 0.0046, 0.0141], ["N", 0.1727, 0.1715, 0.0138], ["N", 0.3374, 0.5048, 0.0126], ["N", 0.4966, 0.8317, 0.0139], ["N", 0.506, 0.3383, 0.0132], ["N", 0.6708, 0.6725, 0.0145], ["N", 0.8374, 0.0036, 0.0145], ["N", 0.6716, 0.1679, 0.014], ["N", 0.8391, 0.5055, 0.013], ["N", 0.0047, 0.8361, 0.0143], ["N", 0.0015, 0.3373, 0.0123], ["Ga", 0.167, 0.6665, 0.054], ["Ga", 0.333, 0.0003, 0.0552], ["Ga", 0.1679, 0.1662, 0.0557], ["Ga", 0.3357, 0.5031, 0.0552], ["Ga", 0.4987, 0.8324, 0.0551], ["Ga", 0.5009, 0.3339, 0.0548], ["Ga", 0.6679, 0.6677, 0.0554], ["Ga", 0.8335, 0.0006, 0.0555], ["Ga", 0.6673, 0.1668, 0.0552], ["Ga", 0.8347, 0.5013, 0.0546], ["Ga", 0.0006, 0.833, 0.0553], ["Ga", 0.9983, 0.334, 0.055], ["N", 0.0, 0.5, 0.0689], ["N", 0.1667, 0.8333, 0.0689], ["N", 0.0, 0.0, 0.0689], ["N", 0.1667, 0.3333, 0.0689], ["N", 0.3333, 0.6667, 0.0689], ["N", 0.3333, 0.1667, 0.0689], ["N", 0.5, 0.5, 0.0689], ["N", 0.6667, 0.8333, 0.0689], ["N", 0.5, 0.0, 0.0689], ["N", 0.6667, 0.3333, 0.0689], ["N", 0.8333, 0.6667, 0.0689], ["N", 0.8333, 0.1667, 0.0689], ["Ga", 0.0, 0.5, 0.1106], ["Ga", 0.1667, 0.8333, 0.1106], ["Ga", 0.0, 0.0, 0.1106], ["Ga", 0.1667, 0.3333, 0.1106], ["Ga", 0.3333, 0.6667, 0.1106], ["Ga", 0.3333, 0.1667, 0.1106], ["Ga", 0.5, 0.5, 0.1106], ["Ga", 0.6667, 0.8333, 0.1106], ["Ga", 0.5, 0.0, 0.1106], ["Ga", 0.6667, 0.3333, 0.1106], ["Ga", 0.8333, 0.6667, 0.1106], ["Ga", 0.8333, 0.1667, 0.1106], ["N", 0.1667, 0.6667, 0.1242], ["N", 0.3333, 1.0, 0.1242], ["N", 0.1667, 0.1667, 0.1242], ["N", 0.3333, 0.5, 0.1242], ["N", 0.5, 0.8333, 0.1242], ["N", 0.5, 0.3333, 0.1242], ["N", 0.6667, 0.6667, 0.1242], ["N", 0.8333, 1.0, 0.1242], ["N", 0.6667, 0.1667, 0.1242], ["N", 0.8333, 0.5, 0.1242], ["N", 0.0, 0.8333, 0.1242], ["N", 1.0, 0.3333, 0.1242], ["Ga", 0.1667, 0.6667, 0.1659], ["Ga", 0.3333, 1.0, 0.1659], ["Ga", 0.1667, 0.1667, 0.1659], ["Ga", 0.3333, 0.5, 0.1659], ["Ga", 0.5, 0.8333, 0.1659], ["Ga", 0.5, 0.3333, 0.1659], ["Ga", 0.6667, 0.6667, 0.1659], ["Ga", 0.8333, 1.0, 0.1659], ["Ga", 0.6667, 0.1667, 0.1659], ["Ga", 0.8333, 0.5, 0.1659], ["Ga", 0.0, 0.8333, 0.1659], ["Ga", 1.0, 0.3333, 0.1659], ["N", 0.0, 0.5, 0.1795], ["N", 0.1667, 0.8333, 0.1795], ["N", 0.0, 0.0, 0.1795], ["N", 0.1667, 0.3333, 0.1795], ["N", 0.3333, 0.6667, 0.1795], ["N", 0.3333, 0.1667, 0.1795], ["N", 0.5, 0.5, 0.1795], ["N", 0.6667, 0.8333, 0.1795], ["N", 0.5, 0.0, 0.1795], ["N", 0.6667, 0.3333, 0.1795], ["N", 0.8333, 0.6667, 0.1795], ["N", 0.8333, 0.1667, 0.1795], ["Ga", 0.0, 0.5, 0.2212], ["Ga", 0.1667, 0.8333, 0.2212], ["Ga", 0.0, 0.0, 0.2212], ["Ga", 0.1667, 0.3333, 0.2212], ["Ga", 0.3333, 0.6667, 0.2212], ["Ga", 0.3333, 0.1667, 0.2212], ["Ga", 0.5, 0.5, 0.2212], ["Ga", 0.6667, 0.8333, 0.2212], ["Ga", 0.5, 0.0, 0.2212], ["Ga", 0.6667, 0.3333, 0.2212], ["Ga", 0.8333, 0.6667, 0.2212], ["Ga", 0.8333, 0.1667, 0.2212], ["N", 0.1667, 0.6667, 0.2348], ["N", 0.3333, 1.0, 0.2348], ["N", 0.1667, 0.1667, 0.2348], ["N", 0.3333, 0.5, 0.2348], ["N", 0.5, 0.8333, 0.2348], ["N", 0.5, 0.3333, 0.2348], ["N", 0.6667, 0.6667, 0.2348], ["N", 0.8333, 1.0, 0.2348], ["N", 0.6667, 0.1667, 0.2348], ["N", 0.8333, 0.5, 0.2348], ["N", 0.0, 0.8333, 0.2348], ["N", 1.0, 0.3333, 0.2348], ["H", 0.3333, 1.0, 0.2565], ["H", 0.1667, 0.1667, 0.2565], ["H", 0.3333, 0.5, 0.2565], ["H", 0.5, 0.8333, 0.2565], ["H", 0.6667, 0.6667, 0.2565], ["H", 0.6667, 0.1667, 0.2565], ["H", 0.8333, 0.5, 0.2565], ["H", 0.0, 0.8333, 0.2565], ["H", 1.0, 0.3333, 0.2565], ["O", 0.3112, 0.6499, 0.9569], ["O", 0.9287, 0.5954, 0.8573], ["Sc", 0.7201, 0.5376, 0.713], ["O", 0.9983, 0.4994, 0.9566], ["Zn", 0.1233, 0.6176, 0.858], ["O", 0.5487, 0.6906, 0.7818], ["O", 0.256, 0.2895, 0.6926], ["O", 0.3147, 0.0575, 0.7433], ["Sc", 0.7755, 0.8457, 0.881], ["O", 0.0083, 0.3488, 0.6881], ["O", 0.472, 0.9702, 0.638], ["Zn", 0.4074, 0.6659, 0.9188], ["Zn", 0.0648, 0.9516, 0.8099], ["Zn", 0.3351, 0.3446, 0.6534], ["O", 0.2813, 0.0924, 0.8131], ["Sc", 0.3773, 0.212, 0.7103], ["Zn", 0.2623, 0.3914, 0.7299], ["O", 0.3816, 0.5221, 0.894], ["Sc", 0.6803, 0.7005, 0.9417], ["O", 0.9496, 0.2616, 0.9086], ["O", 0.2192, 0.8362, 0.8583], ["O", 0.5905, 0.0126, 0.7408], ["O", 0.1542, 0.2702, 0.8636], ["Zn", 0.2698, 0.1624, 0.7745], ["O", 0.8436, 0.4323, 0.7329], ["O", 0.6719, 0.8357, 0.6355], ["Sc", 0.9786, 0.1178, 0.9338], ["Zn", 0.5206, 0.1446, 0.6615], ["Zn", 0.4879, 0.4778, 0.7735], ["O", 0.8412, 0.7686, 0.8028], ["Sc", 0.1574, 0.6687, 0.934], ["O", 0.4546, 0.8325, 0.6898], ["Zn", 0.7284, 0.215, 0.7334], ["Zn", 0.9715, 0.6555, 0.6509], ["O", 0.3277, 0.1761, 0.6374], ["O", 0.1726, 0.2733, 0.9296], ["O", 0.7722, 0.3841, 0.896], ["Zn", 0.9283, 0.6853, 0.8234], ["O", 0.6916, 0.3386, 0.9613], ["Sc", 0.1401, 0.494, 0.6584], ["Zn", 0.2119, 0.3723, 0.8288], ["O", 0.857, 0.5514, 0.6828], ["O", 0.8245, 0.0233, 0.6906], ["O", 0.3172, 0.6717, 0.6374], ["O", 0.0312, 0.2182, 0.8079], ["O", 0.3663, 0.1834, 0.96], ["O", 0.3425, 0.8, 0.7815], ["O", 0.0023, 0.0022, 0.6375], ["Zn", 0.4343, 0.0011, 0.7613], ["Sc", 0.7698, 0.7389, 0.7647], ["O", 0.7935, 0.0222, 0.8603], ["O", 0.0222, 0.0136, 0.9632], ["O", 0.6621, 0.8508, 0.963], ["O", 0.7268, 0.6443, 0.9026], ["O", 0.8887, 0.3127, 0.844], ["Zn", 0.0058, 0.6133, 0.711], ["O", 0.372, 0.4045, 0.8068], ["Zn", 0.5449, 0.3671, 0.9485], ["O", 0.1105, 0.7962, 0.8037], ["O", 0.6732, 0.1811, 0.6917], ["O", 0.8333, 0.1672, 0.6357], ["O", 0.5134, 0.5003, 0.6386], ["Sc", 0.1663, 0.3881, 0.8966], ["Zn", 0.1629, 0.0207, 0.6588], ["O", 0.5086, 0.0682, 0.7994], ["O", 0.6643, 0.5242, 0.7569], ["O", 0.8397, 0.7018, 0.9614], ["O", 0.6275, 0.1733, 0.8567], ["Zn", 0.3066, 0.7082, 0.718], ["Zn", 0.9991, 0.382, 0.7402], ["O", 0.6473, 0.6959, 0.8532], ["Zn", 0.8285, 0.2912, 0.6646], ["O", 0.8415, 0.4683, 0.8066], ["Zn", 0.6742, 0.683, 0.6554], ["Zn", 0.3922, 0.8561, 0.8759], ["Zn", 0.3013, 0.2181, 0.9215], ["Zn", 0.6345, 0.9894, 0.7006], ["O", 0.9915, 0.4964, 0.6355], ["O", 0.8516, 0.2415, 0.769], ["Sc", 0.7647, 0.3971, 0.8471], ["Zn", 0.6753, 0.7824, 0.8179], ["O", 0.3697, 0.3179, 0.7483], ["Zn", 0.3397, 0.9996, 0.9424], ["O", 0.7354, 0.9692, 0.8001], ["O", 0.1422, 0.8293, 0.6388], ["O", 0.5595, 0.37, 0.8537], ["O", 0.0591, 0.2391, 0.7378], ["Sc", 0.2995, 0.8518, 0.6659], ["O", 0.3149, 0.063, 0.9027], ["O", 0.065, 0.0164, 0.7705], ["O", 0.0112, 0.9406, 0.8501], ["O", 0.6618, 0.3004, 0.6374], ["O", 0.9538, 0.9538, 0.9074], ["O", 0.844, 0.1643, 0.9595], ["O", 0.4669, 0.8777, 0.8395], ["Sc", 0.6357, 0.0432, 0.8254], ["O", 0.387, 0.8365, 0.9151], ["O", 0.1488, 0.5657, 0.897], ["O", 0.4968, 0.3519, 0.9089], ["Sc", 0.8315, 0.3212, 0.9361], ["Zn", 0.4111, 0.2707, 0.8279], ["O", 0.1804, 0.5333, 0.8242], ["Sc", 0.9773, 0.3774, 0.8048], ["O", 0.9029, 0.7359, 0.735], ["Sc", 0.3214, 0.9143, 0.8176], ["O", 0.5315, 0.5269, 0.9611], ["O", 0.6538, 0.1281, 0.9128], ["Sc", 0.5893, 0.9492, 0.9355], ["O", 0.1698, 0.6571, 0.6847], ["Sc", 0.034, 0.1793, 0.6975], ["Sc", 0.5499, 0.5222, 0.8789], ["O", 0.0988, 0.5125, 0.7715], ["Sc", 0.3202, 0.6138, 0.7852], ["O", 0.7957, 0.9173, 0.7472], ["Sc", 0.5499, 0.2191, 0.8917], ["O", 0.161, 0.7623, 0.733], ["Zn", 0.7893, 0.4593, 0.7696], ["O", 0.8029, 0.6408, 0.6344], ["O", 0.3276, 0.578, 0.7413], ["O", 0.693, 0.689, 0.6952], ["Zn", 0.8413, 0.0106, 0.6498], ["O", 0.1735, 0.8389, 0.9603], ["Zn", 0.0062, 0.8511, 0.9427], ["Zn", 0.9917, 0.1099, 0.8461], ["O", 0.1812, 0.3602, 0.6367], ["Zn", 0.6165, 0.8884, 0.7655], ["Zn", 0.1312, 0.7028, 0.772], ["Zn", 0.5027, 0.8058, 0.6512], ["Sc", 0.1238, 0.9178, 0.8825], ["O", 0.5556, 0.3682, 0.6941], ["Zn", 0.6588, 0.4489, 0.6565], ["Sc", 0.8017, 0.1886, 0.8788], ["O", 0.0628, 0.9971, 0.7007], ["O", 0.49, 0.9987, 0.9634], ["Zn", 0.8415, 0.8691, 0.7084], ["O", 0.6254, 0.8126, 0.9101], ["Zn", 0.8704, 0.5924, 0.8977], ["Sc", 0.9243, 0.0985, 0.7727], ["O", 0.335, 0.0385, 0.6831], ["O", 0.0456, 0.7535, 0.9107], ["Sc", 0.1023, 0.9163, 0.7358]]}, "definitions": "The barrier for holes is the channel's valence edge less the insulator's, and that for electrons is the insulator's conduction edge less the channel's. By our own rule, the glass's valence edge passes over one filled level for every 20 anions, which in oxides usually puts it 0.2 to 0.7 eV under the highest, and with nitrogen can put it further. Its conduction edge passes over up to as many empty levels that are spread over fewer than ten atoms.", "run_times": ["r²SCAN and HSE06 on the channel's crystal (4 atoms): 11 s on 16 vCPUs (Intel Xeon).", "melt, quench and vibrations of the glass with PET-MAD, 6 runs (121 atoms): 1,532 to 2,779 s each on 4 vCPUs (AMD EPYC, Intel Xeon).", "r²SCAN relaxation of the glass in the DFT code, 6 runs (121 atoms): 198 to 556 s each on 16 vCPUs (AMD EPYC, Intel Xeon).", "levels of the glass in the DFT code, once with HSE06 and twice with dielectric-dependent PBE0, 6 runs (121 atoms): 420 to 1,261 s each on 16 vCPUs (AMD EPYC, Intel Xeon).", "melt and quench of the insulator on the channel with PET-MAD, 10 runs (309 atoms): 1,055 to 1,613 s each on 16 vCPUs (AMD EPYC, Intel Xeon).", "r²SCAN relaxation of the stack in the DFT code, 10 runs (399 atoms): 296 to 3,161 s each on 16 vCPUs (AMD EPYC, Intel Xeon)."]}